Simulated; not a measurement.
{"formula": "NbMn3Pd12", "space_group": "P4/mmm", "property": "magnetocrystalline anisotropy and orbital moments", "method": {"name": "r²SCAN with spin–orbit coupling, in the projected form, by second variation, summed by tetrahedra", "program": "dft", "known_error": "On 20 ferromagnetic metals in our tests, given their measured structures and orders, it had the measured easy direction for 16 and the anisotropy constant within a factor of two for 10, but another order can reverse its sign. r²SCAN has no unique form for spins that can tilt. On 60 random magnets with small cells, in the DFT code but with smearing, older PAW data and coarser k-meshes, the spin–orbit part in its multicollinear form, which we trust less, differed from the projected form's by a median of 21%, and had the other sign for 6. In the projected form, second variation came within 10% of self-consistent runs for 56 of the 58 of those that had both."}, "notes": ["These values belong to the calculated collinear order, which may well not be the real one, and another order would have others.", "The anisotropy field is 2K/M, the magnetic hardness is √(K/μ₀M²), and the bound on the energy product is for a coercivity as large as that field.", "The anisotropy is for 0 K, and includes the dipolar energy. We haven't tested the orbital moments against measurements.", "An element's sites are numbered as they come in the structure.", "The remaining notes are on the crystal's structure and ground state.", "r²SCAN can give a metal moments that are too large, or that the real one lacks, and can choose the wrong order."], "caution": "The crystal's structure or ground state is in some doubt; see the notes after the results.", "values": {"anisotropy_constant_MJ_per_m3": 0.12, "anisotropy_energy_meV_per_magnetic_atom": 0.062, "easy_axis": "c", "direction_is_clear_of_the_k_point_error": true, "anisotropy_field_T": 0.45, "magnetic_hardness_parameter": 0.57, "bound_on_the_energy_product_kJ_per_m3": 96, "spin_magnetisation_T": 0.69, "orbital_moments_μB": {"spins along c": {"Nb": 0.002, "Mn1": 0.012, "Mn2": 0.013, "Pd1": 0.003, "Pd2": 0.025, "Pd3": 0.009, "Pd4": 0.003, "Pd5": 0.018}, "spins along a": {"Nb": 0.002, "Mn1": 0.012, "Mn2": 0.013, "Pd1": 0.001, "Pd2": 0.03, "Pd3": 0.006, "Pd4": 0.002, "Pd5": 0.016}}}, "structure": {"cell": {"a": 3.913, "c": 15.638}, "sites": [["Nb", "1a", 0, 0, 0], ["Mn", "1b", 0, 0, 0.5], ["Mn", "2g", 0, 0, 0.254], ["Pd", "1c", 0.5, 0.5, 0], ["Pd", "1d", 0.5, 0.5, 0.5], ["Pd", "2h", 0.5, 0.5, 0.2498], ["Pd", "4i", 0, 0.5, 0.1233], ["Pd", "4i", 0, 0.5, 0.3758]], "relaxed_in": "r²SCAN", "starting_structure": "a calculated one from the Alexandria database"}, "ground_state": {"method": "r²SCAN", "program": "dft", "energy_above_hull_meV_per_atom": 10, "magnetic_order": "ferromagnetic", "kind_of_order_is_decided_in_this_method": false}, "notes_on_the_results": {"notes": ["Spin–orbit coupling is added to the collinear state by second variation. In r²SCAN the spin moments within atomic spheres are Nb −0.07, Mn1 4.16, Mn2 4.21, Pd2 0.31, Pd3 0.14, Pd4 0.05, Pd5 0.24 μB. The magnetic atoms are taken to be those of Mn1 and Mn2.", "The easy axis is c. Spins at right angles to it, along a, cost 0.062 meV per magnetic atom more, so K = 0.124 MJ/m³, to within about 0.055 from the k-points and how they are summed.", "In meV per magnetic atom, the energy along a less that along c is made of +0.055 from spin–orbit coupling in second variation with smearing, +0.042 from removing the smearing and −0.035 from the dipolar fields between the atoms (without a sample's shape). Half the change in each element's spin–orbit energy is Nb −0.003, Mn +0.015, Pd +0.049. That splits what two elements cause together equally between them, and would add up to the first part if second order were exact. The shares leave out what removing the smearing adds, so they are at best a rough guide to which element causes the anisotropy.", "Orbital moments are means over a site's atoms, projected on orthogonalised (Löwdin) atomic orbitals, in second variation, and positive where parallel to the atom's spin.", "The dipolar part is summed over the spin density of the run without spin–orbit coupling. It leaves out each atom's field on itself, taking an atom to be all the points that lie nearest to it.", "In its projected form, r²SCAN sees the spin density only along the direction that is being tested, so a tilt of the spins away from that direction has no exchange field.", "The finest k-mesh has 1,600 points. The directions' energies are summed on it by tetrahedra, which have no smearing but converge more slowly with the k-mesh. The density, the spin and orbital moments and the elements' shares have a Gaussian smearing of 0.1 eV. The PAW data and the cutoff, of 528 eV, are the defaults of the DFT code.", "The remaining notes are on the crystal's structure and ground state.", "The magnetic order is undecided, since the lowest states are too close to rank with confidence."]}, "run_times": {"this_property": ["r²SCAN single point (16 atoms, 200 k-points, spin-polarised): 20 s on 8 vCPUs (Intel Xeon).", "NumPy and SciPy, dipolar sum over the spin density: 6 s on 8 vCPUs (Intel Xeon).", "r²SCAN single point with force-theorem magnetic anisotropy, continued from the converged state (16 atoms, 200 k-points, 1,600-point k-mesh for the non-self-consistent bands, spin-polarised): 3.5 min on 8 vCPUs (Intel Xeon).", "Together these used 31 vCPU-minutes."]}}